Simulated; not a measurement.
{"formula": "La6ZnGe2S14", "space_group": "P3", "property": "electronic permittivity and Born charges", "method": {"name": "HSE06 perturbation theory, with the ions held, on the structure from r²SCAN", "program": "dft", "known_error": "In our tests of HSE06 on 19 crystals without moments, the electronic permittivity was typically 2% from the measured one, and at worst 35% too low."}, "notes": ["The indices and the reflectance, at normal incidence, hold well below the gap and above the vibrations, and the polarisability is by Clausius and Mossotti's relation. A single permittivity is a mean over directions, and the single index and the reflectance follow from the mean electronic permittivity. The principal indices are listed lowest first, and the birefringence is their spread.", "Tensors have x along a and y in the plane of a and b, and a Born tensor is that of the atom at its site's listed position, with a row for each direction of the field. An element's sites are numbered in the structure's order.", "The structure's stability wasn't tested in HSE06.", "The remaining notes are on the crystal's structure and ground state.", "The gap in r²SCAN is typically 20 to 30% too narrow, by our tests."], "caution": "Some of these results are doubtful; see the notes after them.", "values": {"electronic_permittivity": 6.17, "refractive_index": 2.48, "principal_refractive_indices": [2.48, 2.48, 2.489], "birefringence": 0.009, "reflectance_below_the_gap": 0.181, "electronic_polarisability_Å3_per_formula_unit": 82.2, "electronic_permittivity_tensor": [[6.15, 0, 0], [0, 6.15, 0], [0, 0, 6.19]], "born_charges_e": [{"site": "La1", "mean": 4.16, "tensor": [[3.76, -0.15, 0.35], [-0.02, 4.86, 0.6], [0.2, 0.36, 3.86]]}, {"site": "La2", "mean": 4.17, "tensor": [[4.5, 0.5, 0.57], [0.6, 4.03, -0.09], [-0.05, -0.32, 3.98]]}, {"site": "Zn", "mean": 2.45, "tensor": [[2.49, -0.05, 0], [0.05, 2.49, 0], [0, 0, 2.35]]}, {"site": "Ge1", "mean": 2.92, "tensor": [[2.74, 0.19, 0], [-0.19, 2.74, 0], [0, 0, 3.27]]}, {"site": "Ge2", "mean": 2.9, "tensor": [[2.71, 0.2, 0], [-0.2, 2.71, 0], [0, 0, 3.28]]}, {"site": "S1", "mean": -2.07, "tensor": [[-1.87, -0.04, 0], [0.04, -1.87, 0], [0, 0, -2.47]]}, {"site": "S2", "mean": -2.13, "tensor": [[-1.88, -0.05, 0], [0.05, -1.88, 0], [0, 0, -2.61]]}, {"site": "S3", "mean": -2.63, "tensor": [[-3.17, -0.16, 0], [-0.25, -1.96, 0.25], [-0.06, 0.25, -2.77]]}, {"site": "S4", "mean": -2.2, "tensor": [[-2.65, 0.17, 0.12], [0.24, -2.21, -0.18], [0.18, -0.15, -1.75]]}, {"site": "S5", "mean": -2.73, "tensor": [[-2.53, 0.78, -0.29], [0.6, -2.72, -0.35], [-0.37, -0.26, -2.92]]}, {"site": "S6", "mean": -2.12, "tensor": [[-2.42, -0.33, 0.24], [-0.21, -2.29, 0], [0.22, 0.09, -1.67]]}]}, "structure": {"cell": {"a": 10.365, "c": 5.853}, "sites": [["La", "3d", 0.125, 0.3547, 0], ["La", "3d", 0.357, 0.2301, 0.4952], ["Zn", "1a", 0, 0, 0.7433], ["Ge", "1b", "1/3", "2/3", 0.4188], ["Ge", "1c", "2/3", "1/3", 0.91], ["S", "1b", "1/3", "2/3", 0.7905], ["S", "1c", "2/3", "1/3", 0.2827], ["S", "3d", 0.0868, 0.2418, 0.5277], ["S", "3d", 0.1082, 0.5868, 0.2696], ["S", "3d", 0.2442, 0.159, 1.0015], ["S", "3d", 0.522, 0.1077, 0.7632]], "relaxed_in": "r²SCAN", "starting_structure": "a guess, made by putting other elements into another crystal's structure, and relaxing or resizing it with learned potentials"}, "ground_state": {"method": "r²SCAN", "program": "dft", "energy_above_hull_meV_per_atom": 0, "magnetic_order": "none"}, "notes_on_the_results": {"notes": ["Those differ slightly, which adds to the error of any difference between the runs, and can by itself fail a check.", "The field's k-mesh was a little too coarse. So HSE06's response is corrected by two thirds of the change that r²SCAN shows from that mesh to a converged one, since HSE06's electronic permittivity changed by about that share in our tests. Uncorrected, the mean electronic permittivity is 6.01."]}, "run_times": {"this_property": ["HSE06 single point (23 atoms, 9 k-points): 40 s on 16 vCPUs (Intel Xeon).", "HSE06 DFPT permittivity and Born charges with their ground state (23 atoms, 9 k-points): 9.5 min on 32 vCPUs (Intel Xeon).", "r²SCAN DFPT permittivity and Born charges with their ground state (23 atoms, 9 k-points): 2.0 min on 16 vCPUs (Intel Xeon).", "r²SCAN DFPT permittivity and Born charges with their ground state (23 atoms, 36 k-points, further k-points of its own for the field's response): 55 s on 16 vCPUs (Intel Xeon).", "Together these used 6.0 vCPU-hours."]}}